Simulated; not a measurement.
{"material": "amorphous Hf oxynitride with 49% N", "nominal_atomic_percent": {"Hf": 38.37, "N": 30.2, "O": 31.43}, "how_its_cells_were_made": "The learned potential PET-MAD-S 1.6 cooled 6 melts of about 99 atoms (starting temperature 4400 to 4500 K) at 98 to 99 K/ps, with its pressure corrected to DFT's, to 45% of their starting temperature, and then to 300 K in a few ps. VASP, in r²SCAN+rVV10 without spin, then relaxed each glass's atoms and volume at 0 K. Springs kept the hot anions from pairing. So fast a quench leaves more disorder than a real glass has, and the composition may really crystallise or unmix.", "cell": "Number 5 of 6. One cell's values scatter about the glass's.", "atoms_in_the_cell": {"Hf": 38, "N": 30, "O": 31}, "structure": {"method": "A learned potential's quench, last relaxed in r²SCAN+rVV10 by our DFT code.", "cubic_cell_side_angstrom": 10.853, "positions_angstrom": {"Hf": [[0.74, 2.66, 10.8], [5.83, 3.5, 0.98], [0.96, 10.16, 0.0], [7.37, 10.75, 7.61], [3.35, 10.78, 1.96], [0.53, 6.13, 0.83], [1.94, 6.52, 5.54], [4.01, 6.65, 2.8], [8.81, 0.96, 10.85], [5.37, 10.68, 5.27], [9.17, 3.26, 3.09], [5.85, 2.71, 6.6], [8.28, 5.73, 6.82], [2.66, 9.0, 7.63], [4.73, 5.61, 6.0], [2.55, 0.78, 5.43], [7.13, 8.16, 4.51], [0.32, 3.41, 6.01], [3.3, 7.36, 10.66], [4.04, 3.41, 3.82], [8.23, 5.93, 0.88], [4.22, 1.34, 9.64], [0.24, 6.11, 8.65], [6.68, 5.21, 3.61], [8.87, 2.94, 8.5], [5.84, 9.05, 10.83], [8.85, 8.21, 9.74], [9.89, 6.43, 3.78], [5.75, 4.83, 8.91], [0.73, 1.27, 2.97], [0.97, 1.01, 8.04], [6.52, 0.69, 2.29], [8.69, 0.58, 4.66], [5.47, 8.11, 7.64], [8.82, 8.95, 1.94], [2.79, 4.12, 8.79], [1.17, 8.87, 3.1], [10.25, 8.6, 6.5]], "N": [[7.81, 1.81, 3.33], [3.7, 10.22, 6.4], [1.81, 2.23, 6.61], [5.6, 6.81, 4.33], [3.21, 5.15, 4.7], [4.78, 7.83, 1.21], [5.8, 3.99, 4.99], [7.26, 3.85, 7.7], [10.58, 7.65, 2.15], [4.95, 4.78, 2.43], [4.29, 8.69, 9.32], [7.59, 7.81, 0.4], [7.04, 1.04, 5.9], [4.45, 4.04, 7.45], [7.67, 9.9, 3.57], [9.42, 7.3, 7.89], [8.04, 6.99, 2.89], [9.78, 9.67, 0.03], [2.08, 10.67, 3.66], [6.41, 6.34, 7.51], [9.71, 6.32, 10.37], [4.79, 3.17, 10.1], [1.15, 4.61, 10.19], [6.4, 9.18, 6.2], [2.24, 9.19, 1.3], [8.18, 1.06, 9.01], [1.79, 1.07, 1.09], [10.29, 2.17, 4.5], [2.29, 2.15, 9.3], [3.69, 7.29, 6.75]], "O": [[7.13, 1.96, 0.73], [4.38, 1.73, 5.2], [9.51, 3.09, 10.34], [4.99, 10.45, 3.3], [2.19, 2.48, 3.78], [2.48, 6.24, 1.44], [1.01, 10.23, 6.7], [10.24, 2.19, 1.65], [1.6, 5.06, 7.39], [9.89, 4.63, 7.53], [10.81, 0.99, 9.89], [10.34, 10.36, 2.98], [9.09, 10.23, 6.53], [5.44, 1.01, 8.08], [0.34, 5.27, 4.98], [7.62, 4.26, 2.05], [6.78, 5.01, 10.64], [8.57, 4.81, 4.66], [1.93, 10.25, 9.13], [4.81, 0.06, 0.37], [7.03, 9.1, 8.93], [1.08, 7.64, 7.29], [4.87, 2.06, 2.28], [1.29, 7.44, 10.03], [8.74, 7.34, 5.46], [2.59, 7.67, 3.92], [7.43, 10.35, 0.91], [3.92, 5.75, 9.59], [10.22, 2.08, 7.32], [10.15, 5.04, 2.16], [0.25, 7.91, 4.8]]}}, "density": {"method": "The volume that VASP's r²SCAN+rVV10 gave after the learned potential's quench.", "known_error": "It was 4% from the measured density (root mean square) in 45 oxide glasses and dense films.", "g_per_cm3": 10.0}, "thermal_conductivity": {"method": "Calculated by the harmonic theory of Allen and Feldman, in r²SCAN+rVV10 without spin, by our plane-wave PAW DFT code. That relaxed the cell's atoms again at its volume, to 0.003 eV/Å, and found its force constants by perturbation theory, at 500 eV and Γ. They were interpolated to 4×4×4 wavevectors, with the long-ranged forces of the Born charges. A mode's diffusivity sums its couplings to the others by the heat flux, and we gave that sum's delta function a Gaussian's standard deviation of 1.1 meV, which is four spacings of the lower half of the modes. The modes have Bose–Einstein statistics, and the structure is frozen at every temperature. Anharmonicity, the long free paths of sound waves, any electrons' heat and a film's interfaces are left out.", "known_error": "It usually reads low, and it failed its check on films. For about 55 bulk oxide glasses at room temperature, it gave a median 0.8 of the measured value, and 0.65 to 1.1 for eight in ten. About a quarter of those were measured as diffusivities, which we multiplied by our own heat capacities. For 19 oxide and nitride films the median was 0.8 too, but that range was 0.5 to 1.6, and it predicted the changes between one laboratory's films no better than assuming none. In–Zn and In–Ga–Zn oxides read 0.45 to 0.75, and no oxide of Hf or Zr could be checked. Other temperatures are nearly unchecked, and the cold values can be much lower still, as Si₃N₄'s was at 100 K.", "at_300_k_w_per_m_k": 0.821, "along_x_y_and_z_at_300_k_w_per_m_k": [0.87, 0.809, 0.784], "by_temperature_w_per_m_k": {"100 K": 0.415, "150 K": 0.561, "200 K": 0.675, "250 K": 0.759, "300 K": 0.821, "400 K": 0.899, "500 K": 0.943, "600 K": 0.97}}, "dielectric_response": {"method": "Perturbation theory in r²SCAN+rVV10 by our DFT code, on a shifted 2×2×2 mesh, with the ions' part from the harmonic modes at Γ. One soft mode can dominate that part in a cell.", "known_error": "These weren't themselves checked against measurements. In 356 oxide cells both constants were a median 2% above those of a method in VASP, whose static constant erred by about 25% against measured oxides. That one was 1.6 to 1.8 times too high for five of nine films with much La or Zr, and only 0.4 to 0.6 of the four highest measured constants, those of Nb₂O₅, SrTa₂O₆, LaLuO₃ and a bismuth borate.", "electronic_dielectric_constant": 5.92, "static_dielectric_constant": 25.4, "mean_born_charges_e": {"Hf": 4.88, "N": -3.34, "O": -2.76}}, "run_times": ["r²SCAN+rVV10 relaxation, perturbation theory with a field and Allen–Feldman sums in our DFT code (99 atoms): 854 s on 16 vCPUs (AMD EPYC)."]}